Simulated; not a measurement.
{"formula": "BiSeBr", "space_group": "Pnma", "property": "lattice thermal conductivity", "of": {"temperature_K": 300}, "method": {"name": "the phonons' Boltzmann equation with three-phonon, four-phonon and isotope scattering, and wave-like tunnelling between branches, on forces from r²SCAN+rVV10", "program": "The DFT code, phono3py 4.13 and FourPhonon 1.3, with our own scripts for the force constants", "known_error": "In our test of r²SCAN+rVV10 near 300 K on 14 crystals of layers or chains, and none of molecules, it was typically a factor of 1.4 from the measured value, and mostly too high."}, "notes": ["The crystal is taken as perfectly ordered, and any mixing of its elements on one kind of site, as in a solid solution, would usually lower the conductivity, and greatly if their masses differ widely.", "The conductivity is a mean over directions, for the perfect lattice as it is at 0 K, whether or not that survives to this temperature.", "The force constants were fitted to the forces in 118 randomly displaced supercells, with Born charges found by perturbation theory with r²SCAN.", "Across weak bonds the value is the least sure: in three layered crystals, other random supercells moved it by 11 to 24%, and the ratio of the best direction to the worst by up to 37%.", "The strongest bonds set the cubic forces' share, which says little of a loosely held atom.", "The carriers' medians are weighted by the heat that each mode carries, and that of the free path needn't be the product of the other two. These medians follow whichever modes still carry the heat, so more scattering can raise them.", "The carriers' speed along a direction is only its part that way, and the figures that name no direction are of the mean.", "Branches are counted from the lowest at each wavevector.", "The phonons' mesh has 735 wavevectors, and a listed mode's share of the heat is that of all its equivalent wavevectors together. The modes nearest Γ also stand for the longer waves that the mesh misses, so their shares, and those of the lowest frequencies, depend on the mesh.", "Tunnelling between branches is in the conductivity, and is left out of the shares of the heat and of the medians.", "Wavevectors q are in the reciprocal axes of the conventional cell.", "The vibrations are calculated without spin–orbit coupling, which can shift them with such heavy atoms.", "The remaining notes are on the crystal's structure and ground state.", "Without spin–orbit coupling, the gap in r²SCAN+rVV10 of a compound of Pb, Bi or Po can be far wider than the real one, as it is in PbTe and Bi₂Te₃.", "With spin–orbit coupling a gap in r²SCAN+rVV10 is usually too narrow, so it needn't be nearer the real one than the gap without."], "structure": {"cell": {"a": 8.295, "b": 4.114, "c": 10.473}, "sites": [["Bi", "4c", 0.1305, 0.25, 0.1336], ["Se", "4c", 0.3191, 0.25, 0.4513], ["Br", "4c", 0.0204, 0.25, 0.6863]], "relaxed_in": "r²SCAN+rVV10", "starting_structure": "a calculated one from the Materials Project"}, "values": {"conductivity_W_per_m_K": 1.0, "conductivity_by_axis_W_per_m_K": {"a": 0.48, "b": 2.0, "c": 0.62}, "isotopically_pure_conductivity_W_per_m_K": 1.1, "conductivity_in_100_nm_grains_W_per_m_K": 0.83, "conductivity_by_axis_within_one_100_nm_grain_W_per_m_K": {"a": 0.37, "b": 1.7, "c": 0.48}, "frequency_below_which_heat_is_carried_in_100_nm_grains_cm-1": {"50%": 32, "90%": 90}, "percent_of_heat_by_the_lowest_three_branches_in_100_nm_grains": 56, "lattice_thermal_diffusivity_mm2_per_s": 0.77, "isochoric_heat_capacity_MJ_per_m3_K": 1.36, "heat_carriers": {"median_free_path_nm": 12, "median_speed_km_per_s": 1.3, "median_lifetime_ps": 9.4, "percent_of_heat_capacity_that_carries_half_the_heat": 1.8}, "heat_carriers_along_the_best_direction": {"median_speed_km_per_s": 1.1, "median_lifetime_ps": 7.7, "percent_of_heat_capacity_that_carries_half_the_heat": 2.1}, "heat_carriers_along_the_worst_direction": {"median_speed_km_per_s": 0.82, "median_lifetime_ps": 22, "percent_of_heat_capacity_that_carries_half_the_heat": 0.31}, "frequency_below_which_heat_is_carried_cm-1": {"50%": 24, "90%": 79}, "percent_of_heat_by_frequency_cm-1": {"0 to 20": 42, "20 to 40": 30, "40 to 60": 14, "60 to 80": 4, "80 to 100": 4, "100 to 120": 1, "over 120": 5}, "percent_of_heat_by_branch": {"1": 21, "2": 20, "3": 22, "4": 6, "5": 4, "6": 3, "7 to 36": 23}, "modes_that_carry_the_most_heat": [{"branch": 3, "at": "q = (0, 1/15, 0)", "equivalent_wavevectors": 2, "frequency_cm-1": 16, "speed_km_per_s": 2.9, "lifetime_ps": 72, "percent_of_heat": 3.8}, {"branch": 3, "at": "q = (0, 1/15, 1/7)", "equivalent_wavevectors": 4, "frequency_cm-1": 18, "speed_km_per_s": 2.6, "lifetime_ps": 34, "percent_of_heat": 2.5}, {"branch": 2, "at": "q = (1/7, 1/15, 1/7)", "equivalent_wavevectors": 8, "frequency_cm-1": 14, "speed_km_per_s": 1.5, "lifetime_ps": 40, "percent_of_heat": 1.8}, {"branch": 1, "at": "q = (0, 1/15, 1/7)", "equivalent_wavevectors": 4, "frequency_cm-1": 9, "speed_km_per_s": 1.3, "lifetime_ps": 84, "percent_of_heat": 1.4}, {"branch": 3, "at": "q = (1/7, 1/15, 0)", "equivalent_wavevectors": 4, "frequency_cm-1": 18, "speed_km_per_s": 2.4, "lifetime_ps": 22, "percent_of_heat": 1.4}, {"branch": 3, "at": "q = (0, 0, 1/7)", "equivalent_wavevectors": 2, "frequency_cm-1": 8, "speed_km_per_s": 1.8, "lifetime_ps": 82, "percent_of_heat": 1.4}, {"branch": 1, "at": "q = (1/7, 1/15, 1/7)", "equivalent_wavevectors": 8, "frequency_cm-1": 9, "speed_km_per_s": 1.3, "lifetime_ps": 40, "percent_of_heat": 1.3}, {"branch": 2, "at": "q = (0, 1/15, 0)", "equivalent_wavevectors": 2, "frequency_cm-1": 8, "speed_km_per_s": 1.5, "lifetime_ps": 90, "percent_of_heat": 1.3}], "heat_capacity_weighted_anharmonic_linewidth_percent_of_frequency": 3.2, "cubic_forces_at_classical_thermal_displacements_percent_of_harmonic": 18, "four_phonon_percent_of_heat_carrying_phonons_scattering": 14, "tunnelling_percent_of_conductivity": 9}, "ground_state": {"method": "r²SCAN+rVV10", "program": "dft", "energy_above_hull_meV_per_atom": 0, "magnetic_order": "none"}, "notes_on_the_results": {"notes": ["The conductivity would be 15% higher without four-phonon scattering, and 2% lower in the relaxation-time approximation.", "Our own correction for the longest sound waves, which phono3py's mesh samples poorly, gives 9% of the conductivity.", "The grains' walls are taken to scatter every phonon. The conductivity in grains includes 0.09 W/(m K) of tunnelling, which was calculated again with the walls' scattering added to the modes' widths. The values by axis within one grain include tunnelling.", "Tunnelling isn't calculated again for the mean values without four-phonon scattering and with one isotope of each element, but is held at 0.09 W/(m K).", "By the fitted force constants, the lowest optical mode at Γ is 23 cm⁻¹, moving the atoms mostly along b, with 76% of its kinetic energy on Bi and 17% on Se; and the lowest mode of the waves that double the cell, at q = (1/2, 0, 1/2), is 15 cm⁻¹, with 62% of its kinetic energy on Bi, 22% on Se and 17% on Br. Under 40 cm⁻¹ the fit can be off by tens of cm⁻¹, and can hide a weak instability. A mode can be low because its atoms are heavy, so these shares needn't show which atom is held most loosely.", "A separate calculation of its harmonic spectrum, by frozen waves, found no imaginary mode at its own wavevectors."]}, "run_times": {"this_property": ["Drawing of randomly displaced supercells: 1 s on 4 vCPUs (AMD EPYC).", "r²SCAN+rVV10 single point, 122 runs: from 9 s (36 atoms, 2×2×2 k-mesh) to 55 s (60 atoms, 18 k-points) on 16 vCPUs, summing to 38 min.", "r²SCAN DFPT permittivity and Born charges with their ground state (12 atoms, 40 k-points, further k-points of its own for the field's response): 27 s on 16 vCPUs (AMD EPYC).", "phono3py and FourPhonon, phonon Boltzmann transport with three-phonon scattering and randomly sampled four-phonon processes, after a fit of force constants to given forces (12 atoms, 735 three-phonon q-points): 4.3 min on 16 vCPUs (AMD EPYC).", "Together these used 11 vCPU-hours."]}}